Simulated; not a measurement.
{"formula": "La2Pt3Zn2", "space_group": "Cmcm", "property": "plasma frequency and Fermi velocity", "method": {"name": "r²SCAN", "program": "The DFT code and BoltzTraP2 26.3.1", "known_error": "In our tests on 28 metals, its plasma frequencies missed the measured ones by 13% in the median and were mostly too high, most of all in the magnets Fe and FeSn, at 1.7 and 2.6 times the measured."}, "notes": ["BoltzTraP2 interpolated the bands from 864 irreducible k-points. The sums over the Fermi surface are at 300 K, without spin–orbit coupling. The plasma frequency is Drude's, unscreened. All electrons are taken to have one mean free path λ, which isn't calculated. Correlations that make electrons heavier are left out."], "values": {"plasma_frequency_eV": 2.96, "rms_fermi_velocity_1e5_m_per_s": 3.52, "resistivity_times_mean_free_path_1e-16_ohm_m2": 21.6, "lowest_plasma_frequency_eV": 2.85, "highest_plasma_frequency_eV": 3.15, "resistivity_times_mean_free_path_along_best_axis_1e-16_ohm_m2": 18.9, "resistivity_times_mean_free_path_along_worst_axis_1e-16_ohm_m2": 23.4}, "structure": {"cell": {"a": 4.13, "b": 19.007, "c": 7.491}, "sites": [["La", "4c", 0, 0.0634, 0.25], ["La", "4c", 0, 0.8474, 0.25], ["Pt", "4c", 0, 0.2257, 0.25], ["Pt", "8f", 0, 0.4334, 0.0538], ["Zn", "8f", 0, 0.3046, 0.5561]], "relaxed_in": "r²SCAN", "starting_structure": "a calculated one from the Alexandria database"}, "ground_state": {"method": "r²SCAN", "program": "dft", "energy_above_hull_meV_per_atom": 0, "magnetic_order": "none"}, "notes_on_the_results": {"notes": ["The plasma frequency is 3.15 eV along a, 2.85 along c and 2.85 along b, with a root mean square of 2.96. On their own k-mesh, these sums have 0.57 states per eV and atom at the Fermi level.", "The resistivity times λ is 18.9 × 10⁻¹⁶ Ω m² along a, 23.1 along c and 23.4 along b, with a harmonic mean of 21.6."]}, "run_times": {"this_property": ["r²SCAN single point with band energies, 7 runs (14 atoms, 144 k-points): from 13 s (bands at 62 k-points) to 72 s (bands at 864 k-points) on 16 vCPUs (AMD EPYC), summing to 4.8 min.", "BoltzTraP2, band interpolation and Boltzmann transport, 4 runs (14 atoms, 8 bands): from 5 s (864 irreducible k-points) to 8 s (342 irreducible k-points) on 4 vCPUs (AMD EPYC), summing to 28 s.", "Together these used 79 vCPU-minutes."]}}